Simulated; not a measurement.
{"material": "amorphous Ge₄₀In₁₇Te₄₃", "family": "infrared chalcogenide glasses", "design": {"base": "Te", "second": "Ge", "second_percent": 40, "third": "In", "third_percent": 17, "fourth": null, "fourth_percent": 0}, "nominal_atomic_percent": {"Ge": 40.0, "In": 17.0, "Te": 43.0}, "method": "One cell of this glass, which learned potentials quenched from the melt and DFT then relaxed. One cell's values scatter about the glass's. The melts were cooled under a load, which was chosen to bring six trial glasses near their measured densities. So fast a quench leaves more disorder than a real glass has, and the composition may really crystallise or unmix. The cells were relaxed in r²SCAN+rVV10 at one k-point, without spin, first by VASP and then more tightly by our DFT code, which moved this cell's atoms by up to 0.33 Å. The density, the neighbours, the spectrum and HSE06's levels are our DFT code's, of the cells as it left them. The moduli, the formation energy and any dielectric constant are VASP's, of the cells as VASP had left them. A cell counts as relaxed if no force is over 0.15 eV/Å. A learned potential proposes how the ions follow a strain or a field, and directions in which it slides are pinned. That can leave one cell's modulus a fifth too high. The moduli are Voigt's averages, an upper bound. Neighbours are counted within 0.4 Å of the sum of their covalent radii but not across four-membered rings, and their means are over the atoms. The mean bond length averages each kind of bond's median. The formation energy is from the elements' crystals and molecules, whose runs had their own cutoff and k-meshes, with no correction. The electrons' responses are plain r²SCAN's. The spectrum is our DFT code's, of independent electrons on a 2×2×2 mesh, with the empty bands raised by HSE06's shift. Tauc's line is fitted where α is 100,000 to 400,000 per cm. The index is at 1550 nm, from that spectrum alone. The index leaves out the defects' absorption, below the Tauc gap or under 0.25 eV in r²SCAN. A nearly gapless cell's index can be a fifth from the others'. In plain r²SCAN this cell's gap is 0.40 eV at Γ, but 0.12 eV on the spectrum's mesh, so a gap at Γ overstates its band gap.", "check_against_measurements": {"summary": "Against measurements on chalcogenide films and glasses, this method's mean error, and its root-mean-square error in a change, were: density 3% low and 4% (32 cases, and 1 with no value); Young's modulus 14% low and 20% (32 cases); index 7% high and 11% (18 cases); dielectric constant κ 4% high and 24% (8 cases, and 2 with no value); Tauc gap 22% low and 29% (27 cases). Over amorphous materials of all sorts, they were 1% high and 2% for 50 bond lengths, and 1% high and 13% for 53 coordination numbers. Between like materials the Tauc gap did no better than predicting no change. There were too few cases to judge dielectric constant κ. No formation energy or thermal conductivity was compared. The check didn't have our DFT code's relaxation, spectra and levels, so the errors with those are untested.", "properties": {"density": {"bar": "met", "least_change_taken_as_resolved": "10%"}, "Young's modulus": {"bar": "missed, with an error in a change of 20%, against a bar of 13% and 44% for predicting no change", "least_change_taken_as_resolved": "22%"}, "refractive index": {"bar": "missed, with an error in a change of 11%, against a bar of 3.5% and 22% for predicting no change", "least_change_taken_as_resolved": "13%"}, "mean bond length": {"bar": "missed, with an error in a change of 2.7% among films, against a bar of 2% and 22% for predicting no change", "least_change_taken_as_resolved": "4%"}, "mean coordination number": {"bar": "missed, with an error in a change of 13% (15% among films), against a bar of 10% and 69% for predicting no change", "least_change_taken_as_resolved": "17%"}}, "failed": {"Tauc gap, between like materials": "an error in a change of 29%, against a bar of 9% and 24% for predicting no change"}}, "atoms_in_the_cell": {"Ge": 41, "In": 18, "Te": 44}, "density_g_per_cm3": 5.772, "youngs_modulus_gpa": null, "mean_coordination": 3.398, "mean_bond_length_angstrom": 2.736, "formation_energy_ev_per_atom": -0.036, "refractive_index": 4.805, "bulk_modulus_gpa": null, "shear_modulus_gpa": null, "hse06_gap_between_levels_at_gamma_ev": 0.583, "failures": ["It gave no response to a field. As VASP had left it, its gap in r²SCAN is under 0.25 eV, which is too narrow for a finite field."], "structure_from_the_learned_potential": {"cubic_cell_side_angstrom": 14.529, "positions_angstrom": {"Ge": [[1.279, 10.334, 10.486], [7.681, 8.775, 5.682], [3.68, 13.167, 7.023], [11.686, 0.072, 5.494], [3.938, 8.31, 12.905], [7.088, 1.206, 6.146], [1.703, 2.293, 9.439], [7.386, 5.735, 11.507], [5.337, 7.179, 11.142], [0.053, 9.231, 4.568], [4.502, 10.764, 12.808], [3.147, 2.203, 5.318], [4.611, 13.013, 9.339], [3.169, 11.829, 11.042], [9.105, 0.157, 4.996], [7.448, 4.115, 13.551], [0.07, 5.219, 3.2], [3.975, 7.046, 0.598], [13.439, 11.247, 10.651], [12.141, 13.261, 9.606], [1.903, 8.022, 11.415], [1.736, 3.793, 11.611], [10.848, 10.915, 3.731], [12.862, 11.872, 13.084], [7.456, 1.436, 13.657], [12.873, 13.011, 7.147], [13.419, 5.748, 9.472], [7.435, 1.072, 8.588], [1.559, 6.416, 1.26], [4.822, 0.361, 5.578], [1.94, 13.482, 12.413], [7.378, 11.177, 6.505], [6.838, 10.452, 12.111], [8.811, 11.872, 12.731], [0.454, 5.971, 11.427], [2.65, 10.775, 1.47], [12.766, 2.355, 4.972], [11.123, 5.268, 10.224], [6.363, 0.941, 1.495], [4.658, 12.207, 0.349], [11.759, 4.026, 12.274]], "In": [[11.545, 6.519, 5.579], [9.482, 1.718, 11.529], [11.289, 0.451, 1.47], [9.112, 4.978, 2.819], [14.514, 4.338, 5.994], [13.314, 1.788, 12.56], [13.282, 9.325, 2.19], [7.311, 12.912, 8.693], [1.192, 0.381, 2.51], [10.464, 7.398, 14.16], [9.992, 3.818, 8.367], [1.042, 12.716, 6.56], [4.156, 9.159, 7.865], [5.605, 4.943, 7.218], [5.164, 1.845, 12.314], [7.074, 9.668, 1.503], [10.83, 9.522, 8.42], [5.424, 3.237, 2.434]], "Te": [[0.935, 8.825, 0.226], [4.508, 8.976, 2.438], [10.454, 3.898, 5.546], [5.39, 7.38, 5.837], [7.182, 4.034, 9.418], [1.803, 7.211, 3.892], [1.448, 11.428, 3.912], [9.608, 7.196, 11.126], [7.404, 13.874, 11.7], [4.396, 1.101, 9.659], [10.034, 4.196, 14.318], [9.345, 7.416, 7.248], [7.376, 8.29, 13.584], [4.897, 13.87, 3.168], [3.289, 6.78, 9.417], [6.817, 3.608, 5.007], [12.146, 10.657, 6.163], [6.531, 9.257, 9.686], [2.89, 4.107, 7.121], [11.398, 14.26, 13.233], [12.535, 8.812, 10.52], [4.079, 4.511, 12.547], [0.979, 2.763, 13.919], [11.446, 10.408, 0.227], [0.32, 0.187, 10.695], [0.43, 12.637, 14.42], [12.185, 6.583, 2.811], [13.255, 5.953, 13.402], [10.153, 1.035, 8.547], [6.296, 5.62, 1.133], [12.395, 13.168, 3.324], [3.591, 0.111, 14.12], [8.834, 1.359, 2.61], [13.812, 7.057, 7.189], [2.683, 3.28, 2.967], [8.414, 12.208, 4.255], [4.821, 11.123, 5.762], [13.614, 3.232, 8.678], [9.82, 11.762, 9.732], [8.796, 8.325, 3.307], [12.991, 2.539, 2.29], [7.458, 12.287, 0.594], [1.378, 9.993, 7.899], [0.849, 1.01, 5.691]]}}, "structure_relaxed_by_dft": {"cubic_cell_side_angstrom": 14.528, "positions_angstrom": {"Ge": [[1.267, 10.203, 10.511], [7.589, 8.795, 5.714], [3.606, 13.188, 6.986], [11.691, 0.086, 5.463], [3.992, 8.303, 12.894], [7.101, 1.231, 6.028], [1.689, 2.282, 9.343], [7.43, 5.625, 11.582], [5.443, 7.166, 11.199], [0.224, 9.323, 4.523], [4.51, 10.761, 12.745], [3.056, 2.258, 5.303], [4.525, 12.952, 9.302], [3.108, 11.778, 11.022], [9.118, 0.158, 4.889], [7.426, 4.219, 13.729], [0.078, 5.186, 3.269], [4.043, 7.104, 0.589], [13.455, 11.184, 10.653], [12.229, 13.171, 9.505], [1.947, 7.932, 11.433], [1.706, 3.708, 11.604], [10.776, 10.897, 3.592], [12.859, 11.817, 13.055], [7.314, 1.536, 13.74], [12.809, 12.833, 7.01], [13.386, 5.699, 9.507], [7.532, 1.052, 8.431], [1.666, 6.322, 1.212], [4.764, 0.428, 5.559], [1.894, 13.481, 12.343], [7.385, 11.214, 6.556], [6.836, 10.525, 12.044], [8.877, 11.869, 12.639], [0.451, 5.914, 11.458], [2.676, 10.795, 1.328], [12.766, 2.446, 4.955], [11.07, 5.266, 10.265], [6.314, 1.153, 1.589], [4.656, 12.163, 0.279], [11.753, 4.022, 12.298]], "In": [[11.453, 6.775, 5.693], [9.455, 1.7, 11.5], [11.351, 0.41, 1.39], [9.417, 4.846, 2.875], [0.012, 4.413, 6.044], [13.234, 1.748, 12.5], [13.406, 9.303, 2.16], [7.222, 12.954, 8.795], [1.127, 0.499, 2.356], [10.324, 7.348, 14.389], [9.94, 3.743, 8.453], [0.999, 12.626, 6.451], [4.218, 9.068, 7.85], [5.686, 5.161, 7.656], [5.093, 1.832, 12.325], [7.164, 9.799, 1.525], [10.621, 9.479, 8.474], [5.525, 3.444, 2.64]], "Te": [[0.986, 8.74, 0.165], [4.562, 9.071, 2.352], [10.52, 4.073, 5.666], [5.34, 7.44, 5.686], [7.308, 3.589, 9.839], [1.865, 7.212, 3.835], [1.56, 11.526, 3.739], [9.597, 7.179, 11.292], [7.434, 13.928, 11.668], [4.351, 1.032, 9.702], [10.09, 4.166, 14.368], [9.106, 7.343, 7.388], [7.406, 8.417, 13.614], [4.762, 14.051, 3.084], [3.424, 6.696, 9.487], [6.822, 3.705, 5.178], [11.922, 10.44, 6.077], [6.572, 9.2, 9.697], [2.82, 4.258, 6.952], [11.321, 14.211, 13.139], [12.501, 8.79, 10.426], [3.983, 4.443, 12.693], [0.904, 2.623, 13.915], [11.513, 10.315, 0.208], [0.275, 0.185, 10.622], [0.423, 12.625, 14.345], [12.274, 6.607, 2.938], [13.263, 5.975, 13.417], [10.239, 0.949, 8.515], [6.401, 5.779, 1.296], [12.436, 13.157, 3.277], [3.568, 0.049, 14.064], [8.911, 1.396, 2.548], [13.827, 7.028, 7.258], [2.743, 3.291, 2.906], [8.372, 12.201, 4.217], [4.819, 11.137, 5.808], [13.575, 3.213, 8.61], [9.809, 11.833, 9.664], [8.798, 8.373, 3.375], [12.827, 2.658, 2.269], [7.486, 12.398, 0.513], [1.472, 9.909, 7.9], [0.83, 0.909, 5.536]]}}, "structure_as_vasp_had_left_it": {"cubic_cell_side_angstrom": 14.564, "positions_angstrom": {"Ge": [[1.278, 10.229, 10.549], [7.639, 8.828, 5.648], [3.634, 13.22, 7.078], [11.71, 0.086, 5.481], [3.994, 8.313, 12.922], [7.101, 1.234, 6.124], [1.702, 2.237, 9.352], [7.472, 5.708, 11.566], [5.494, 7.262, 11.208], [0.197, 9.313, 4.559], [4.508, 10.777, 12.795], [3.034, 2.221, 5.338], [4.571, 13.008, 9.395], [3.113, 11.818, 11.074], [9.112, 0.177, 4.938], [7.506, 4.174, 13.647], [0.07, 5.197, 3.257], [4.063, 7.077, 0.578], [13.497, 11.232, 10.679], [12.27, 13.23, 9.546], [1.994, 7.941, 11.406], [1.735, 3.696, 11.608], [10.816, 10.958, 3.598], [12.873, 11.858, 13.08], [7.352, 1.444, 13.761], [12.861, 12.897, 7.05], [13.448, 5.704, 9.517], [7.526, 1.08, 8.561], [1.671, 6.313, 1.238], [4.769, 0.417, 5.638], [1.891, 13.502, 12.419], [7.459, 11.227, 6.545], [6.851, 10.58, 12.105], [8.891, 11.922, 12.729], [0.496, 5.919, 11.453], [2.682, 10.783, 1.389], [12.748, 2.45, 4.962], [11.124, 5.299, 10.272], [6.297, 1.022, 1.586], [4.645, 12.159, 0.313], [11.831, 4.072, 12.309]], "In": [[11.493, 6.771, 5.704], [9.467, 1.764, 11.541], [11.329, 0.461, 1.416], [9.434, 4.92, 2.814], [14.511, 4.392, 6.037], [13.281, 1.773, 12.529], [13.438, 9.327, 2.166], [7.269, 12.969, 8.758], [1.105, 0.472, 2.381], [10.388, 7.378, 14.359], [9.986, 3.777, 8.449], [1.026, 12.641, 6.502], [4.254, 9.114, 7.866], [5.554, 5.155, 7.516], [5.065, 1.83, 12.456], [7.163, 9.776, 1.515], [10.668, 9.565, 8.486], [5.524, 3.362, 2.585]], "Te": [[1.002, 8.738, 0.186], [4.574, 9.039, 2.373], [10.493, 4.09, 5.646], [5.374, 7.456, 5.69], [7.254, 3.841, 9.651], [1.87, 7.211, 3.869], [1.53, 11.526, 3.785], [9.654, 7.243, 11.256], [7.429, 13.978, 11.742], [4.372, 1.065, 9.796], [10.149, 4.187, 14.367], [9.16, 7.431, 7.365], [7.459, 8.429, 13.621], [4.761, 14.022, 3.189], [3.52, 6.694, 9.471], [6.803, 3.677, 5.171], [11.973, 10.515, 6.092], [6.613, 9.302, 9.722], [2.744, 4.203, 7.007], [11.332, 14.307, 13.199], [12.57, 8.827, 10.414], [4.003, 4.472, 12.707], [0.933, 2.641, 13.94], [11.534, 10.329, 0.179], [0.265, 0.149, 10.679], [0.407, 12.608, 14.403], [12.291, 6.625, 2.942], [13.342, 6.012, 13.42], [10.248, 0.972, 8.575], [6.433, 5.709, 1.235], [12.459, 13.223, 3.283], [3.552, 0.02, 14.184], [8.888, 1.416, 2.583], [13.871, 7.045, 7.264], [2.733, 3.275, 2.947], [8.394, 12.257, 4.211], [4.859, 11.192, 5.854], [13.59, 3.211, 8.657], [9.834, 11.886, 9.751], [8.863, 8.363, 3.311], [12.866, 2.677, 2.283], [7.463, 12.405, 0.552], [1.477, 9.919, 7.929], [0.801, 0.888, 5.572]]}}, "notes_on_the_results": {"why_null": "Values of youngs_modulus_gpa, bulk_modulus_gpa and shear_modulus_gpa that aren't known to be sound are left out."}, "run_times": ["melt and quench on a learned NEP in LAMMPS, and an anneal on PET-MAD-S 1.6, 6 runs (97 to 103 atoms): 791 to 847 s each on 4 vCPUs (Intel Xeon).", "r²SCAN+rVV10 relaxation in our DFT code, 6 runs (97 to 103 atoms): 145 to 510 s each on 8 vCPUs (AMD EPYC, Intel Xeon).", "r²SCAN optical spectrum and HSE06 levels in our DFT code, 6 runs (97 to 103 atoms): 96 to 199 s each on 16 vCPUs (AMD EPYC, Intel Xeon)."]}